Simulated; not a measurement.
{"formula": "HfC", "space_group": "Fm-3m", "property": "relaxed structure and ground state", "method": {"name": "r²SCAN", "program": "dft", "spin_orbit_shift_from": {"band gap": "r²SCAN+SOC", "formation energy": "r²SCAN+SOC"}, "in_general": "The crystal is relaxed with density functional theory in a plane-wave PAW code, using r²SCAN, a meta-GGA functional, with spin. DFT starts from a learned potential's guess (PET-MAD or PET-OMat) where that lies near the starting structure, and from the starting structure too where the guess goes far. A few collinear magnetic orders are tried wherever a moment survives, and the relaxation keeps the starting symmetry unless such an order lowers it. All this is at 0 K, for perfectly ordered crystals, without zero-point energy, spin–orbit coupling, a Hubbard U or long-range dispersion forces.", "caveats": ["In tests, the formation energies of hafnium's oxides and nitrides differed by up to 0.07 eV per atom between programs that used the same functional."]}, "values": {"volume_Å3_per_atom": 12.49, "density_g_per_cm3": 12.66, "formation_energy_eV_per_atom": -1.086, "cohesive_energy_eV_per_atom": 8.07, "band_gap_eV": 0.0, "formation_energy_with_spin_orbit_eV_per_atom": -1.087, "band_gap_with_spin_orbit_eV": 0.0, "magnetic_order": "none"}, "structure": {"cell": {"a": 4.641}, "sites": [["Hf", "4a", 0, 0, 0], ["C", "4b", 0.5, 0.5, 0.5]], "relaxed_in": "r²SCAN", "starting_structure": "a calculated one from the Materials Project", "before_relaxation": {"space_group": "Fm-3m", "cell": {"a": 4.634}, "sites": [["Hf", "4a", 0, 0, 0], ["C", "4b", 0.5, 0.5, 0.5]]}}, "notes_on_the_results": {"notes": ["Relaxed HfC: space group Fm-3m, 2 atoms in the primitive cell, 12.49 Å³ per atom, 12.66 g/cm³", "Neighbours: Hf has 6 C at 2.32 Å and 12 Hf at 3.28 Å [HfC₆ octahedron]. C has 6 Hf at 2.32 Å.", "Formation energy: −1.086 eV per atom, from hcp Hf (space group P6_3/mmc) and graphite (space group P6_3/mmc).", "Magnetism: no moments. No lower state came from starting with parallel spins.", "Band gap (r²SCAN): none, so it is a metal. Its electrons could fill whole bands, but these overlap the next by at least 1.49 eV. The density of states at the Fermi level, averaged over about 0.1 eV, is 0.12 per eV per atom.", "In r²SCAN it is a metal with spin–orbit coupling and without it. The coupling hardly changes the density of states at the Fermi level.", "In r²SCAN the coupling lowers the formation energy by 0.001 eV per atom, to −1.087."]}, "run_times": {"this_calculation": ["r²SCAN single point, 4 runs (2 atoms): from 2 s (13×13×13 k-mesh, light settings) to 6 s (13×13×13 k-mesh, spin-polarised, light settings) on 4 vCPUs (Intel Xeon), summing to 16 s.", "r²SCAN relaxation, 2 runs (2 atoms, 4 steps): 6 s (15×15×15 k-mesh) and 12 s (20×20×20 k-mesh) on 4 vCPUs (Intel Xeon).", "r²SCAN single point with band energies (2 atoms, 12×12×12 k-mesh, bands at 256 k-points): 4 s on 4 vCPUs (Intel Xeon).", "r²SCAN single point with density of states (2 atoms, 5,488 k-points): 3 s on 4 vCPUs (AMD EPYC).", "r²SCAN+SOC single point with density of states (2 atoms, 5,488 k-points): 10 s on 4 vCPUs (AMD EPYC).", "Together these used 3.4 vCPU-minutes."]}}